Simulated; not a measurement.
{"series": "CH3C(CH2)NC(CH3)N*, on the clean faces of conductors", "what_changes": "the face", "about": "These values are gathered from the members' own records, and the series may have further members that aren't given here. A pair of members is compared in the methods that have both. The methods disagree on it if two put it in opposite orders, each by more than any stated margin, and it's otherwise too close to tell if one is within that margin. Signs are counted likewise. A percentage is null where the mean size is within the margin. Agreement between methods doesn't show that they're right.", "quantities": [{"quantity": "the energy of 5 CH4(g) + 2 NH3(g) → CH3C(CH2)NC(CH3)N* + 9 H2(g), in eV", "methods_and_checks": ["Plane-wave PAW DFT. rev-vdW-DF2 made the structures and vibrations, from starts that learned potentials proposed, and r²SCAN+rVV10, optB88-vdW and RPBE are single points on those structures. optB88-vdW is close kin to rev-vdW-DF2, so their agreement shows little, and RPBE has no dispersion, so it binds large fragments too weakly. A star marks what is adsorbed. Each fragment is alone in its cell on a clean face, where a film that grows is crowded and rough. Energies are electronic, with no zero-point energy unless they say so. Against 9 binding energies of H, O and small molecules on Ru, Rh and Ir, derived from measurements, the mean absolute error was 0.33 eV (29% of the mean size) in rev-vdW-DF2, 0.49 (43%) in r²SCAN+rVV10, 0.33 (29%) in optB88-vdW and 0.29 (25%) in RPBE. In rev-vdW-DF2, all of them were too strong. RPBE's error is mostly that of NH₃ and two alkanes, which it binds too weakly or not at all. In rev-vdW-DF2, 7 differences between them of over 0.2 eV (0.61 on average) were 25% off, and 100% had the right sign. So rev-vdW-DF2 missed our pass mark (0.2 eV and 25%, with differences under 50% off and 85% right in sign). Trends between faces are barely tested. No measured case had a halogen, a precursor or a large ligand, or was on Mo or a compound."], "members": [{"member": "Cu(111)", "rev-vdW-DF2": 5.87, "r²SCAN+rVV10": 6.34, "optB88-vdW": 5.67, "RPBE": 8.01}, {"member": "NiAl(110)", "rev-vdW-DF2": 4.79, "r²SCAN+rVV10": 5.47, "optB88-vdW": 4.56, "RPBE": 6.97}], "agreement": {"margin": 0.05, "all methods but RPBE": {"on_each_member's_sign": {"agree": 2, "disagree": 0}, "on_each_pair's_order": {"agree": 1, "disagree": 0}}, "all methods": {"on_each_member's_sign": {"agree": 2, "disagree": 0}, "on_each_pair's_order": {"agree": 1, "disagree": 0}}, "r²SCAN+rVV10 against rev-vdW-DF2": {"on_each_member's_sign": {"agree": 2, "disagree": 0}, "on_each_pair's_order": {"agree": 1, "disagree": 0}, "mean_difference": 0.575, "mean_absolute_difference_as_percent_of_the_mean_size": 10.8, "mean_absolute_difference_in_changes_between_members_as_percent_of_their_mean_size": 19.4}, "optB88-vdW against rev-vdW-DF2": {"on_each_member's_sign": {"agree": 2, "disagree": 0}, "on_each_pair's_order": {"agree": 1, "disagree": 0}, "mean_difference": -0.215, "mean_absolute_difference_as_percent_of_the_mean_size": 4.0, "mean_absolute_difference_in_changes_between_members_as_percent_of_their_mean_size": 2.8}, "RPBE against rev-vdW-DF2": {"on_each_member's_sign": {"agree": 2, "disagree": 0}, "on_each_pair's_order": {"agree": 1, "disagree": 0}, "mean_difference": 2.16, "mean_absolute_difference_as_percent_of_the_mean_size": 40.5, "mean_absolute_difference_in_changes_between_members_as_percent_of_their_mean_size": 3.7}}}]}